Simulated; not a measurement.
{"formula": "Cr2GeVTe6", "space_group": "R3", "property": "magnetic ground state among collinear orders", "method": {"name": "r²SCAN+rVV10", "program": "dft", "known_error": "On metals of V to Ni other than oxides and halides in our tests, it told rightly whether a magnet has a net moment or is an antiferromagnet in 82 of 96, made strong magnets' net moments 14% too large on average, and gave moments to 13 of 22 that have no magnetic order. Its competing phases and elements may have used any of our builds. Put on one zero, their energies agreed within 0.13 meV per atom in nine of ten, but about one magnetic run in fifty ended in another state."}, "notes": ["The moments are spins alone, and a site's is that within a sphere whose radius is about 0.4 of its atom's shortest bond.", "A label such as Cr1 counts that element's sites, in the structure's order.", "The values with spin–orbit coupling rest on a further run, with no atom moved and the spins started along c. All the others leave it out.", "The polarisation is averaged over about 0.1 eV.", "Moments that are too large can reverse the polarisation's sign, as they do in iron.", "In our tests, without rVV10, r²SCAN made most magnetic metals' net moments too large, a few by over half. A weak moment can be several times too large, and even a large one may not be real."], "caution": "Some of these results are doubtful; see the notes after them.", "values": {"magnetic_order": "ferromagnetic", "kind_of_order_is_decided_in_this_method": true, "net_moment_μB_per_formula_unit": 7.44, "magnetisation_T": 0.33, "site_moments_μB": {"Cr1": 3.15, "Cr2": 3.18, "V": 2.0, "Te1": -0.19, "Te2": -0.17}, "spin_polarisation_at_fermi_level_percent": 57, "with_spin_orbit": {"sizes_of_spin_moments_μB": {"Cr": 3.18, "V": 2.05, "Te": 0.18}, "net_spin_moment_μB_per_formula_unit": 7.57}, "without_it_on_the_same_k_points": {"sizes_of_spin_moments_μB": {"Cr": 3.17, "V": 2.02, "Te": 0.18}, "net_spin_moment_μB_per_formula_unit": 7.47}, "list_of_orders": [{"order": "parallel spins", "energy_meV_per_magnetic_atom": 0}, {"order": "spins opposed in all of the Cr2–V pairs at 3.41 Å, none of the Cr1–V pairs at 4.06 Å, none of the Cr2–V pairs at 4.87 Å, none of the Cr1–Cr2 pairs at 5.05 Å and all at 5.08 Å", "energy_meV_per_magnetic_atom": 50}, {"order": "spins opposed in none of the Cr2–V pairs at 3.41 Å, 1/3 of the Cr1–V pairs at 4.06 Å, 2/3 of the Cr2–V pairs at 4.87 Å, 1/3 of the Cr1–Cr2 pairs at 5.05 Å and 1/3 at 5.08 Å", "energy_meV_per_magnetic_atom": 55}, {"order": "Cr opposed to V (spins opposed in all of the Cr2–V pairs at 3.41 Å, all of the Cr1–V pairs at 4.06 Å, all of the Cr2–V pairs at 4.87 Å, none of the Cr1–Cr2 pairs at 5.05 Å and none at 5.08 Å)", "energy_meV_per_magnetic_atom": 93}]}, "structure": {"cell": {"a": 7.007, "c": 18.335}, "sites": [["Cr", "3a", 0, 0, 0], ["Cr", "3a", 0, 0, 0.4986], ["Ge", "3a", 0, 0, 0.1895], ["V", "3a", 0, 0, 0.6845], ["Te", "9b", 0.0042, 0.6829, 0.0903], ["Te", "9b", 0.017, 0.367, 0.2601]], "relaxed_in": "r²SCAN+rVV10", "starting_structure": "a calculated one from the Alexandria database"}, "ground_state": {"method": "r²SCAN+rVV10", "program": "dft", "energy_above_hull_meV_per_atom": 109}, "notes_on_the_results": {"notes": ["By their coarse meshes of k-points, the list's energies can be several meV off.", "This is the lowest state found from 17 collinear starts. The list's distances and energies, per Cr or V atom, are from rougher runs with fewer k-points, on the structure relaxed from parallel spins. With the two compared states relaxed and with the full k-points, the best other state (spins opposed in none of the Cr2–V pairs at 3.41 Å, 1/3 of Cr1–V at 4.06 Å, 2/3 of Cr2–V at 4.87 Å, 1/3 of Cr1–Cr2 at 5.05 Å and 1/3 at 5.08 Å) lies 29 meV per Cr or V atom higher. The list leaves out further states, from +56 up.", "The best other state, which lay at +55 meV per Cr or V atom in the rougher runs, has relaxed into a structure that differs from the ground state's by a strain of up to 1.6% and shifts of up to 0.11 Å. A start with parallel spins that is relaxed from there reaches no clearly lower form."]}}